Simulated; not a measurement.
{"formula": "RbNa2SbO4", "space_group": "I-42m", "property": "relaxed structure and formation energy", "method": {"name": "r²SCAN", "program": "dft", "known_error": "On oxides and halides in our tests, it missed measured formation enthalpies by 0.07 eV per atom and volumes by 1% on average. Its competing phases and elements may have used any of our builds. Put on one zero, their energies agreed within 0.13 meV per atom in nine of ten, but about one magnetic run in fifty ended in another state."}, "notes": ["A learned potential took the relaxation's first steps, and DFT finished it. No distortion of lower symmetry was looked for, except any that an order of spins or orbitals brings, so the crystal may be unstable against one.", "The values with spin–orbit coupling rest on a further run, with no atom moved. All the others leave it out.", "The hull is built from a list of measured and predicted phases of these elements, in the same method. Most of those were relaxed by a learned potential and then loosely by DFT, which in a few left the potential's cell as it was.", "The formation energy is relative to bcc Rb, bcc Na, rhombohedral Sb and O₂ molecules.", "Our list of phases has no other structure of this formula, so none was compared.", "The gap in r²SCAN is typically 20 to 30% too narrow, by our tests."], "structure": {"cell": {"a": 5.951, "c": 7.659}, "sites": [["Rb", "2a", 0, 0, 0], ["Na", "4d", 0, 0.5, 0.25], ["Sb", "2b", 0, 0, 0.5], ["O", "8i", 0.1842, 0.1842, 0.3596]], "relaxed_in": "r²SCAN", "before_relaxation": {"source": "a calculated one, made by putting other elements into a structure from the Materials Project or the Crystallography Open Database and relaxing it with the learned potential PET-OMat", "space_group": "I-42m", "cell": {"a": 6.014, "c": 7.925}, "sites": [["Rb", "2a", 0, 0, 0], ["Na", "4d", 0, 0.5, 0.25], ["Sb", "2b", 0, 0, 0.5], ["O", "8i", 0.1849, 0.1849, 0.362]]}}, "values": {"formation_energy_eV_per_atom": -1.737, "energy_above_hull_meV_per_atom": 48, "cohesive_energy_eV_per_atom": 3.84, "band_gap_eV": 3.35, "gap_is_direct": false, "least_direct_gap_eV": 3.43, "density_g_per_cm3": 3.88, "volume_Å3_per_atom": 16.95, "magnetic_order": "none", "formation_energy_with_spin_orbit_eV_per_atom": -1.733, "band_gap_with_spin_orbit_eV": 3.35, "least_direct_gap_with_spin_orbit_eV": 3.42, "dimensions_of_bonding": 3, "is_polar": false, "nearest_neighbours_Å": {"Sb–O": 1.89, "Na–O": 2.33, "Rb–O": 2.87}, "neighbours": {"Rb": "8 O (4 at 2.87 and 4 at 3.16 Å) [distorted RbO₈ triangular dodecahedron]", "Na": "4 O at 2.33 Å [NaO₄, with angles of 97 and 138°]", "Sb": "4 O at 1.89 Å [SbO₄ tetrahedron]", "O": "1 Sb at 1.89 Å, 2 Na at 2.33 Å and 2 Rb at 2.87 and 3.16 Å"}, "shortest_distances_of_other_pairs_Å": {"Rb–Na": 3.54, "Na–Sb": 3.54, "Rb–Sb": 3.83, "Na–Na": 3.83}, "lowest_mixture_of_other_formulas": [{"formula": "Na3SbO4", "space_group": "P2/c", "share_of_atoms": 0.667, "formation_energy_eV_per_atom": -1.829, "structure_is_from": "the Materials Project"}, {"formula": "Rb3SbO4", "space_group": "Pnma", "share_of_atoms": 0.333, "formation_energy_eV_per_atom": -1.695, "structure_is_from": "Alexandria"}], "energy_above_that_mixture_meV_per_atom": 48}, "notes_on_the_results": {"notes": ["Through its 4 O, Na shares corners with 4 Na (Na–O–Na 129°) and 4 Sb. Through its 4 O, Sb shares corners with 8 Na. That count leaves out Rb.", "No moments survive from a start with parallel spins.", "The band gap is indirect, from the zone-boundary point k = (0.5, 0.5, 0) to Γ. The least direct gap lies at Γ. Here k is in the reciprocal axes of the conventional cell."]}, "run_times": {"relaxation_and_ground_state": ["r²SCAN single point, 3 runs (8 atoms): from 9 s (75 k-points) to 16 s (75 k-points, spin-polarised) on 4 vCPUs (Intel Xeon), summing to 35 s.", "r²SCAN relaxation (8 atoms, 75 k-points, 5 steps): 10 s on 4 vCPUs (Intel Xeon).", "r²SCAN single point with band energies, 2 runs (8 atoms, 75 k-points): 14 s (bands at 57 k-points) and 15 s (bands at 20 k-points) on 4 vCPUs (Intel Xeon).", "r²SCAN+SOC single point with band energies (8 atoms, 75 k-points, bands at 9 k-points): 22 s on 4 vCPUs (Intel Xeon).", "Together these used 6.4 vCPU-minutes."]}}